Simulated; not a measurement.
{"formula": "Na3Cu2IrO6", "space_group": "C2/m", "property": "electric field gradients and quadrupole couplings", "method": {"name": "r²SCAN+U (U = 3 eV on Cu)", "program": "dft", "known_error": "These runs use the DFT code's usual PAW data, as the ground state did."}, "notes": ["The gradients are for atoms at rest. Vzz is the tensor's principal value of largest size. A coupling is the size of eQVzz/h, for the isotope's tabulated quadrupole moment Q (Stone, IAEA, INDC(NDS)-0833, 2021). A site's number counts its element's sites in the structure's order.", "Spin–orbit coupling is left out, which can move the gradients at and beside Ir. In our tests it moved some heavy elements' by next to nothing, and Bi's in Bi₂Se₃ by over half.", "The gradient at Ir depends on how its open d shell is filled, which spin–orbit coupling, left out here, can change. In our tests on four salts of Fe with nearly degenerate d orbitals, the splittings were mostly 1.6 to 3 times too large.", "The remaining notes are on the crystal's structure and ground state.", "The magnetic orders were compared without spin–orbit coupling, which is strong on Ir, and can change which is lowest.", "r²SCAN+U can choose the wrong magnetic order, or give one to a crystal that really has none.", "Where Cu is beyond divalent, the gap and the moments can be false: r²SCAN with a U gave both to LaCuO₃, whose films are paramagnetic metals (Wang et al., arXiv:2504.07369, 2025)."], "caution": "Some of these results are doubtful; see the notes after them.", "values": {"sites": {"Na1": {"Vzz_1e21_V_per_m2": 1.95, "asymmetry": 0.76, "isotope": "23Na", "quadrupole_coupling_size_MHz": 4.91, "highest_NQR_line_MHz": 2.68}, "Na2": {"Vzz_1e21_V_per_m2": -1.08, "asymmetry": 0.79, "isotope": "23Na", "quadrupole_coupling_size_MHz": 2.72, "highest_NQR_line_MHz": 1.5}, "Cu": {"Vzz_1e21_V_per_m2": -16.8, "asymmetry": 0.14, "isotope": "63Cu", "quadrupole_coupling_size_MHz": 89.2, "highest_NQR_line_MHz": 44.7}, "Ir": {"Vzz_1e21_V_per_m2": -15.3, "asymmetry": 0.58, "Vzz_axis": "towards a neighbouring O", "isotope": "191Ir", "quadrupole_coupling_size_MHz": 301, "highest_NQR_line_MHz": 159}, "O1": {"Vzz_1e21_V_per_m2": 7.31, "asymmetry": 0.5, "isotope": "17O", "quadrupole_coupling_size_MHz": 4.52, "highest_NQR_line_MHz": 1.3}, "O2": {"Vzz_1e21_V_per_m2": -7.5, "asymmetry": 0.82, "isotope": "17O", "quadrupole_coupling_size_MHz": 4.64, "highest_NQR_line_MHz": 1.26}}}, "structure": {"cell": {"a": 5.638, "b": 8.87, "c": 5.67, "beta": 112.95}, "sites": [["Na", "2a", 0, 0, 0], ["Na", "4g", 0, 0.3301, 0], ["Cu", "4h", 0, 0.1662, 0.5], ["Ir", "2d", 0, 0.5, 0.5], ["O", "4i", 0.2472, 0, 0.6771], ["O", "8j", 0.2066, 0.3368, 0.7183]], "relaxed_in": "r²SCAN+U (U = 3 eV on Cu)", "starting_structure": "a calculated one, made by putting other elements into a structure from the Materials Project or the Crystallography Open Database and relaxing it with the learned potential PET-OMat"}, "ground_state": {"method": "r²SCAN+U", "program": "dft", "energy_above_hull_meV_per_atom": 29, "magnetic_order": "antiferromagnetic"}, "notes_on_the_results": {"notes": ["By Löwdin's projections in the DFT code, Ir's d orbitals hold 6.80 electrons, and dxy + dx²−y² − (dxz + dyz)/2 − dz² is −0.21, with z along the axis of Vzz. These counts move charge from anions to cations, so they compare only between sites with like neighbours, and to about 0.03 electron. A positive imbalance makes Vzz more positive, but uneven p orbitals, which aren't counted, often outweigh it.", "The gradient at Ir is less sure than the known error says.", "The gradients are those of the magnetic state, whose order, uneven filling of the orbitals or slight distortion can give a site a gradient or an asymmetry that the structure's symmetry forbids. Where it makes a site's atoms differ, the largest is given. Vzz runs from −7.50 to +4.16 at O2. An NQR line leaves out the hyperfine field of that order, which would split it.", "Where the asymmetry is near 1, Vzz's sign and axis say little.", "The remaining notes are on the crystal's structure and ground state.", "In its magnetic order, a distortion strains the crystal by up to 0.8% and shifts atoms by up to 0.06 Å, which is averaged out in the structure that is given.", "The electrons with a U may settle in several states, and this is the lowest that a search found in this cell.", "The crystal has moments on Ir, which has no U, and in our tests on such compounds the gap in r²SCAN+U was typically a third of HSE06's.", "We don't give the band gap with spin–orbit coupling, which is in doubt."]}, "run_times": {"this_property": ["r²SCAN+U single point with electric field gradients (24 atoms, 180 k-points, spin-polarised): 78 s on 16 vCPUs (Intel Xeon).", "r²SCAN+U single point (24 atoms, 180 k-points, spin-polarised): 1.8 min on 16 vCPUs (Intel Xeon).", "Together these used 50 vCPU-minutes."]}}